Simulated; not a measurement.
{"formula": "BaRuF6", "space_group": "R-3m", "property": "quasiparticle band gap", "method": {"name": "G₀W₀ from r²SCAN, without phonons or spin–orbit coupling", "program": "VASP 6.6.1", "known_error": "We have no test on such magnets, and in our tests on 16 magnetic insulators of 3d metals, G₀W₀ from r²SCAN missed the measured gap, mostly an optical one, by 0.35 eV on average and by 1.1 at worst, and was usually too narrow."}, "notes": ["Whether the gap is direct is judged in the zone of the magnetic cell, which is twice as large as the crystal's primitive cell and folds its bands.", "Spin–orbit coupling on Ru could move the gap by tenths of an eV or more, either way.", "Excitations within a partly filled d shell can absorb light far below this gap.", "VASP gives the quasiparticle levels, in the ground state's magnetic order, and our own scripts extrapolate them in k-points and basis and interpolate them between k-points.", "The remaining notes are on the crystal's structure and ground state.", "r²SCAN can choose the wrong magnetic order, or give one to a crystal that really has none."], "caution": "Some of these results are doubtful; see the notes after them.", "structure": {"cell": {"a": 7.496, "c": 7.205}, "sites": [["Ba", "3a", 0, 0, 0], ["Ru", "3b", 0, 0, 0.5], ["F", "18h", 0.1183, 0.8817, 0.6607]], "relaxed_in": "r²SCAN", "starting_structure": "a calculated one, made by putting other elements into a structure from the Materials Project or the Crystallography Open Database and relaxing it with the learned potential PET-OMat"}, "values": {"band_gap_eV": 3.51, "gap_type": "indirect, but nearly direct", "least_direct_gap_eV": 3.56, "numerical_error_eV": 0.18, "band_gap_with_spin_orbit_eV": null, "band_gap_in_r²SCAN_eV": 0.67, "quasiparticle_weight_at_valence_top": 0.76, "quasiparticle_weight_at_conduction_bottom": 0.76}, "ground_state": {"method": "r²SCAN", "program": "our DFT code", "energy_above_hull_meV_per_atom": 0, "band_gap_eV": 0.68, "magnetic_order": "antiferromagnetic"}, "notes_on_the_results": {"notes": ["Other k-points, in another valley or along a flat band, lie so near an edge in energy that whether the gap is direct is too close to tell.", "By their charge within the atoms' spheres, the states at the top are 67% Ru d and 23% F p, and those at the bottom 72% Ru d and 16% F p. In these runs r²SCAN's own gap is 0.67 eV. The electrons' permittivity ε∞, in the RPA on r²SCAN's orbitals, is 2.6 on the finest mesh. The quasiparticles' weights Z are 0.76 at the top and 0.76 at the bottom.", "Convergence: meshes of 8 and 12 k-points, with the screening and the empty bands cut off at 100 eV, put the two edge states 3.42 eV apart. Extrapolating the mesh changes that by +0.04 eV, and extrapolating the basis by +0.06 eV. These steps are numerical, and only their sum is G₀W₀'s gap. The basis's effect was found on a coarse mesh, in the chemical cell with parallel spins, with cutoffs of up to 400 eV, and carried to these states by a fit on their orbitals. The gap's numerical error is about ±0.18 eV, mostly from the basis.", "With spin–orbit coupling and the spins along c, the gap is 3.41 eV. The shifts are those of like states in self-consistent r²SCAN+U, at the edges' k-points and others near them in energy. That run has a U of 4 eV, starts from the collinear filling of the d orbitals, and tries no other. These values with the coupling are unsure, since on Ru the coupling may be strong enough to reorder a shell or to bring another level to the gap, which such shifts would miss.", "The remaining notes are on the crystal's structure and ground state.", "In its magnetic order, a distortion strains the crystal by up to 1.6% and shifts atoms by up to 0.01 Å, which is averaged out in the structure that is given.", "The ground state leaves out spin–orbit coupling, which is strong on Ru, and can change or remove the moments, and with them the order and any gap."]}, "run_times": {"this_property": ["Our DFT code, r²SCAN single point with band energies (16 atoms, 216 k-points, bands at 3 k-points, spin-polarised): 16 s on 16 vCPUs (AMD EPYC)."]}}